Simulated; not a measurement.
{"formula": "Y2CoP", "space_group": "Amm2", "property": "orbital make-up of the electronic states", "method": {"name": "r²SCAN, with Löwdin's projections of the states", "program": "our DFT code", "known_error": "In our tests on 61 crystals, our DFT code and VASP agreed within 0.05 eV on a centre and 1 point on a share nine times in ten, but another choice of orbitals often changes a share by 10 to 60% of itself, and typically moves a centre by 0.1 eV, or by 0.3 for an early metal's d and 0.7 for a metal's p."}, "notes": ["Our DFT code projects the states on free atoms' orbitals, made orthogonal by Löwdin's method, and our own script averages over energy, so counts and shares are approximate.", "A shell's centre is the mean energy of the middle 80% of its filled states, over all its element's atoms, and its marks are the means around their 10% and 90% points. Its count includes its share of the bonds, so a formally empty shell has one too.", "Energies are from the Fermi level, and states are counted down to −12 eV, or −17 for Y 4d and P 3p. A shell may have gaps between its marks, so its centre is a mean and needn't be a level. Weight in a distant band can pull a mark far out, and the centre too.", "Densities of states are of both spins, and are converged to about 5%, except beside narrow peaks and in dips. Those at the Fermi level are averaged over about 0.1 eV, so beside a steep edge they take in its tail.", "The rest of the states lies in shells that aren't named, such as most elements' outer s, or in no orbital, as between the atoms. Most metals' empty p shells aren't projected on, so their neighbours' counts and shares take in part of that weight.", "The d shell of Y is wide enough to take in part of the neighbours' states, so its weight in the filled states and at the Fermi level can be too high.", "The remaining notes are on the crystal's structure and ground state.", "r²SCAN puts the magnetic metals Cr, Fe and Co too low in energy beside many of their compounds, so one that has been made can seem unstable, most of all where that element is among its competing phases.", "r²SCAN can give a metal moments that are too large, or that the real one lacks, and can choose the wrong order."], "values": {"filled_shells": {"Y 4d": {"electrons_per_atom": 2.1, "centre_eV": -2.3, "lower_mark_eV": -6.5, "upper_mark_eV": -0.5}, "Co 3d": {"electrons_per_atom": 7.8, "centre_eV": -2.08, "lower_mark_eV": -3.5, "upper_mark_eV": -1.0}, "P 3p": {"electrons_per_atom": 4.0, "centre_eV": -3.71, "lower_mark_eV": -5.1, "upper_mark_eV": -1.4}}, "states_at_the_fermi_level_per_eV_per_atom": 0.5, "mean_states_per_eV_per_atom_in_ranges_from_the_fermi_level": {"−1.5 to 0 eV": 0.83, "−0.3 to 0 eV": 0.45, "0 to 0.3 eV": 0.51, "0 to 1.5 eV": 0.76}, "shares_at_the_fermi_level_percent": {"Y 4d": 55, "Co 3d": 26, "P 3p": 4, "the rest": 15}, "states_at_the_fermi_level_per_eV_per_atom_of_its_element": {"Y 4d": 0.55, "Co 3d": 0.53, "P 3p": 0.074}}, "structure": {"cell": {"a": 3.985, "b": 3.898, "c": 10.584}, "sites": [["Y", "2a", 0, 0, 0], ["Y", "2b", 0.5, 0, 0.2785], ["Co", "2a", 0, 0, 0.7111], ["P", "2b", 0.5, 0, 0.5698]], "relaxed_in": "r²SCAN", "starting_structure": "a calculated one from the Alexandria database"}, "ground_state": {"method": "r²SCAN", "program": "our DFT code", "energy_above_hull_meV_per_atom": 77, "magnetic_order": "antiferromagnetic"}, "notes_on_the_results": {"notes": ["Within 1.5 eV of the Fermi level the density of states, per eV and atom and averaged over about 0.1 eV, is highest (1.84) at −1.20 eV. It stays above half of that from −2.23 to −0.83 eV, which reaches beyond those 1.5 eV. Within 1.5 eV of the Fermi level it is lowest (0.32) at −0.40 eV."]}, "run_times": {"this_property": ["Our DFT code, r²SCAN single point with density of states (8 atoms, 324 k-points, 2,023-point k-mesh for the density of states, spin-polarised): 53 s on 16 vCPUs (AMD EPYC)."]}}